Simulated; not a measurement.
{"formula": "La2MgRh3Ga4", "space_group": "P-4m2", "property": "Bader charges", "method": {"name": "r²SCAN, with Bader's analysis of the density", "program": "our DFT code", "known_error": "In our tests on over 100 crystals, our DFT code's and VASP's mean charges of an element differed by 0.01 e in the median, and by about 0.3 e at most, in perchlorates, where our DFT code's match a calculation with all the electrons."}, "notes": ["Sites are numbered by element in the order of the structure's list, and are given only where an element's atoms differ by 0.05 e or more.", "A Bader charge is not an oxidation state: in a salt it's usually smaller, and in an alloy it also counts how the atoms share the space.", "Our own script averages the atoms' charges, and gives any maximum of the density on a bond between two like atoms of a non-metal or metalloid to those atoms.", "Electrons between the atoms, as in an electride, count as an atom's unless the density has a maximum there."], "structure": {"cell": {"a": 4.177, "c": 11.219}, "sites": [["La", "2g", 0, 0.5, 0.2663], ["Mg", "1a", 0, 0, 0], ["Rh", "1b", 0.5, 0.5, 0], ["Rh", "2g", 0, 0.5, 0.6277], ["Ga", "1c", 0.5, 0.5, 0.5], ["Ga", "1d", 0, 0, 0.5], ["Ga", "2g", 0, 0.5, 0.8572]], "relaxed_in": "r²SCAN", "starting_structure": "a calculated one from the Alexandria database"}, "values": {"mean_charges_e": {"La": 1.53, "Mg": 1.51, "Rh": -1.24, "Ga": -0.21}, "charges_of_unlike_sites_e": {"Rh1": -1.31, "Rh2": -1.21, "Ga1": 0.23, "Ga2": 0.24, "Ga3": -0.66}, "mean_basin_volumes_Å3": {"La": 21.9, "Mg": 6.5, "Rh": 23.7, "Ga": 18.6}}, "ground_state": {"method": "r²SCAN", "program": "our DFT code", "energy_above_hull_meV_per_atom": 83, "magnetic_order": "none"}, "run_times": {"this_property": ["Our DFT code, r²SCAN single point with Bader charges (10 atoms, 432 k-points): 28 s on 4 vCPUs (AMD EPYC)."]}}